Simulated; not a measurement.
{"formula": "CsTlFeBr4", "space_group": "P2_1/m", "property": "refractive index and optical absorption", "method": {"name": "r²SCAN+U+rVV10 by independent particles, moved to HSE06's gap, without excitons, local fields, phonons or spin–orbit coupling", "program": "dft", "known_error": "We have no test on magnets, and in our tests on 54 other crystals with direct gaps over 1.2 eV, it missed the refractive index measured below the gap by 3% on average."}, "notes": ["In a magnet one shift for all transitions is crude, and those within an ion's own shell, which colour many such crystals, are missing. If p, d or f levels of Tl form a band edge, spin–orbit coupling mixes them, which can brighten a weak or forbidden transition, though not one that parity forbids, and can shrink the spread between polarisations.", "The onsets share the error of HSE06's gap. In our tests on 44 magnetic insulators of 3d metals, HSE06 missed the measured gap, mostly an edge of absorption, by 0.7 eV on average, and was usually too wide.", "The remaining notes are on the crystal's structure and ground state.", "In our tests on five chlorides and bromides, the gap in r²SCAN with a U was up to 1.5 eV too narrow.", "r²SCAN+U+rVV10 can choose the wrong magnetic order, or give one to a crystal that really has none."], "values": {"refractive_index_at_long_wavelengths": 1.89, "electronic_permittivity": 3.58, "refractive_index_at_589_nm": 1.95, "refractive_index_at_589_nm_by_polarisation": {"along b": 1.92, "at 39° from a": 1.94, "at 17° from c": 1.97}, "birefringence_at_long_wavelengths": 0.043, "birefringence_at_589_nm": 0.046, "abbe_number": 23, "onset_of_direct_absorption_at_1_per_μm_eV": 3.72, "onset_above_band_gap_eV": 0.23, "onset_of_direct_absorption_at_10_per_μm_eV": 4.75, "direct_absorption_at_589_nm_per_μm": 0, "efficiency_of_an_ideal_solar_cell_0.5_μm_thick_by_direct_absorption_percent": 0.5}, "structure": {"cell": {"a": 6.782, "b": 7.436, "c": 10.322, "beta": 112.11}, "sites": [["Cs", "2e", 0.1701, 0.25, 0.4042], ["Tl", "2e", 0.3149, 0.25, 0.9742], ["Fe", "2e", 0.6767, 0.25, 0.7873], ["Br", "2e", 0.8781, 0.25, 0.042], ["Br", "2e", 0.9114, 0.25, 0.6584], ["Br", "4f", 0.4412, 0.5115, 0.729]], "relaxed_in": "r²SCAN+U+rVV10 (U = 2.5 eV on Fe)", "starting_structure": "a calculated one from the Alexandria database"}, "ground_state": {"method": "r²SCAN+U+rVV10", "program": "dft", "energy_above_hull_meV_per_atom": 39, "magnetic_order": "antiferromagnetic"}, "notes_on_the_results": {"notes": ["Every transition is moved up by 0.67 eV, which makes the least direct gap 3.53 eV, as in HSE06. The band gap in HSE06 is 3.50 eV, and without phonons nothing is absorbed between the two.", "The transition across r²SCAN+U+rVV10's least direct gap is forbidden or nearly so: its Kane energy 2|p|²/m is under 0.01 eV. The first transition at that point whose mean Kane energy is 1 eV or more lies 1.95 eV higher.", "Some polarisation reaches 1 per μm at 3.71 eV, and at 4.33 eV all of them do, a spread of 0.62 eV. The first polarisation lies at 13° from b and the last at 51° from a, 90° apart. In between, the strongest absorption falls back to 0.02 per μm, at 4.06 eV.", "Up to 11 eV, the mean ε₂, smoothed by 0.1 eV, has peaks of 0.25 at 3.8 eV, 4.7 at 6.5 eV and 3.9 at 9.3 eV."]}, "run_times": {"this_property": ["HSE06 single point with band energies (28 atoms, 9 k-points, bands at 9 k-points, spin-polarised): 3.3 min on 32 vCPUs (Intel Xeon).", "r²SCAN+U+rVV10 single point with independent-particle optics (28 atoms, 40 k-points, 20-point k-mesh for the optics, 316 bands, k·p interpolation between the k-points, spin-polarised): 4.1 min on 16 vCPUs (Intel Xeon).", "r²SCAN+U+rVV10 single point with independent-particle optics (28 atoms, 40 k-points, 1 k-point for the optics, 86 empty bands, spin-polarised): 2.9 min on 16 vCPUs (Intel Xeon).", "Together these used 3.6 vCPU-hours."]}}